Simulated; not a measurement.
{"step": "Al(N(CH3)2)(iPr-amd)* → Al(iPr-amd)* + N(CH3)2*", "abbreviations": {"iPr-amd": "N,N'-diisopropylacetamidinate, C8H17N2"}, "face": "Ni₂Al₃(10-11)", "about": "Part of a network of reactions for the thermal atomic layer deposition of Ni2Al3 on itself. The slab was cut from the crystal at rev-vdW-DF2's lattice (a = 4.023, c = 4.895 Å), and is 8.5 Å thick, with its lowest 56% of atoms held and Al outermost. In rev-vdW-DF2 it had the lowest surface energy of 27 endings of 9 low-index faces that aren't polar, each in its smallest cell, at chemical potentials midway between those of the film's equilibria with its two neighbouring solids. In rev-vdW-DF2's tests of this slab with Cl, CO and an adatom, a finer k-mesh than the energies' moved an energy of adsorption by up to 0.01 eV (0.9%), a wider cell (where the site was the same) by 0.01 eV (0.9%), and more held layers by 0.04 eV (2.9%), where the percentages are of those energies' mean size.", "method": "Plane-wave PAW DFT in our DFT code. rev-vdW-DF2 made the structures and vibrations, from starts that learned potentials proposed, and r²SCAN+rVV10, optB88-vdW and RPBE are single points on those structures. optB88-vdW is close kin to rev-vdW-DF2, so their agreement shows little, and RPBE has no dispersion, so it binds large fragments too weakly. A star marks what is adsorbed. Each fragment is alone in its cell on a clean face, where a film that grows is crowded and rough. Energies are electronic, with no zero-point energy unless they say so. The slab is Al96Ni48, with its lowest 80 atoms held, in a cell of 1.93 nm² by 27.5 Å, with a dipole correction. Its k-mesh is 2×2 shifted for structures and 3×3 for energies, which are extrapolated from a Gaussian smearing of 0.2 eV. Each energy had a search for lower electronic states. rev-vdW-DF2's also tested for a magnet, and the other methods have spin only where it found one. Wavenumbers are with the slab held still, so by the reduced mass the stretch of a bond to one of its atoms is too low, by up to about half where that atom is much the lighter. Reactants and products are each at their lowest found, and apart, from runs that aren't among those timed here. Atoms count as bonded within 1.22 times the sum of their covalent radii plus 0.1 Å, and hollows of different stacking aren't told apart.", "search": "The learned potential PET-MAD began 18 scans and 40 guesses with the bonds half made, and refined the lowest, which it also tried at 24 other places. Another learned potential climbed from 32 copies of the lowest tops. DFT tried 3 of the lowest paths, and a lower one may exist. Moves between sites and conformers are taken to be faster than the step. One calculator jumped between all these structures, which is the likely cause of any warning on its trajectory's energy.", "known_errors": ["Against 15 barriers of small molecules on Ru, Rh, Ir and NiAl, derived from measurements (three are those of functionals that match molecular beams, one of them RPBE), the mean absolute error was 0.41 eV (46% of the mean size) in rev-vdW-DF2, 0.50 (55%) in r²SCAN+rVV10, 0.35 (39%) in optB88-vdW and 0.16 (18%) in RPBE. On average rev-vdW-DF2 put the 7 from the gas 0.56 eV (77%) too low, the 5 splittings on the surface 0.29 eV (31%) too low and the 3 recombinations 0.28 eV (22%) too high. In rev-vdW-DF2, 29 differences between them of over 0.2 eV (0.87 on average) were 58% off, and 86% had the right sign. So rev-vdW-DF2 missed our pass mark (0.2 eV and 25%, with differences under 50% off and 85% right in sign). RPBE met it. Trends between faces are barely tested. No measured case had a halogen, a precursor or a large ligand, or was on Mo or a silicide.", "In all 26 whole reactions that were checked against tabulated enthalpies (of metal halides, carbonyls and RuO₄), all four methods put the way from the gaseous precursor to the film too far uphill, by a mean 1.6 to 1.9 eV a molecule (47% to 57% of the mean size). Their spread doesn't show this error, and how it's shared among the steps is unknown.", "A random 162 steps were searched again on PET-MAD alone, about three times as hard and from another seed. In rev-vdW-DF2 its top was over 0.1 eV lower (about 14% of a typical barrier) in 24, and that much higher in 11. Only 10 of the lower ones were converged saddles that lead to the products, and those were at most 0.5 eV lower.", "As a test of the program alone, VASP made r²SCAN+rVV10 single points on the same structures for 1099 steps of smaller fragments without spin. Its barriers differed from our DFT code's by a mean 0.004 eV (0.6% of their mean size), and by at most 0.03."], "outcome": "The top is a saddle that was converged on DFT's forces, with a negative curvature along its mode. DFT relaxations from its two sides gave the structures before and after it. Those could stop at 0.05 eV/Å, so either may be a shelf and no true minimum.", "top_above_the_reactants_eV": {"rev-vdW-DF2": 0.7, "r²SCAN+rVV10": 0.85, "optB88-vdW": 0.74, "RPBE": 0.77, "range": "0.15 eV, 20% of their mean size (0.15 eV without RPBE)"}, "reaction_energy_eV": {"rev-vdW-DF2": -0.09, "r²SCAN+rVV10": 0.01, "optB88-vdW": -0.01, "RPBE": -0.1, "range": "0.11 eV, of values near zero (0.10 eV without RPBE)", "signs": "too near zero to tell"}, "rates": {"about": "By transition-state theory, at kT/h over the highest in free energy of the top and the two sides, with no tunnelling, diffusion or count of equivalent paths. Where two fragments meet, a constant is per site, and is to be multiplied by both coverages. The adsorbate's atoms vibrate harmonically on a rigid slab, with imaginary modes and those under 50 cm⁻¹ raised to that, which understates the entropy of what is loosely bound.", "°C": [200, 300, 400], "forward": {"rev-vdW-DF2_zero_point_change_to_the_top_eV": -0.03, "rev-vdW-DF2_prefactor_over_the_top_at_300_°C_per_s": "2.1e+12", "log10_rate_constant_per_s": {"rev-vdW-DF2": [5.2, 6.5, 7.4], "r²SCAN+rVV10": [3.6, 5.2, 6.3], "optB88-vdW": [4.7, 6.1, 7.0], "RPBE": [4.4, 5.8, 6.8], "range": [1.6, 1.3, 1.1], "range_without_RPBE": [1.6, 1.3, 1.1]}}, "backward": {"rev-vdW-DF2_zero_point_change_to_the_top_eV": -0.03, "rev-vdW-DF2_prefactor_over_the_top_at_300_°C_per_s": "4.5e+12", "log10_rate_constant_per_s": {"rev-vdW-DF2": [4.6, 6.0, 7.0], "r²SCAN+rVV10": [4.1, 5.6, 6.7], "optB88-vdW": [4.9, 6.3, 7.3], "RPBE": [3.7, 5.3, 6.4], "range": [1.2, 1.0, 0.9], "range_without_RPBE": [0.8, 0.7, 0.6]}}}, "in_rev-vdW-DF2": {"apart": {"Al(N(CH3)2)(iPr-amd)*": "Al to 3 Al; C to 1 Al; N to 1 Al (×2)", "Al(iPr-amd)*": "Al to 3 Al; C to 1 Al; N to 1 Al (×2)", "N(CH3)2*": "N to 2 Al"}, "along_the_path": {"before": {"eV_against_the_top_on_the_structures_mesh": -0.1, "parting_Al1–N33_Å": 2.05, "bonded": "Al to 3 Al; C to 1 Al; N to 1 Al (×3)"}, "top": {"eV_against_the_top_on_the_structures_mesh": 0.0, "parting_Al1–N33_Å": 2.52, "bonded": "Al to 3 Al; C to 1 Al; N to 1 Al (×3)"}, "after": {"eV_against_the_top_on_the_structures_mesh": -0.31, "parting_Al1–N33_Å": 3.94, "bonded": "Al to 3 Al; C to 1 Al; N to 1 Al (×3)"}}, "at_the_top": {"bonds_to_the_slab_Å": {"Al1–Al(s)": [2.42, 2.82, 3.14], "C6–Al(s)": [2.1], "N7–Al(s)": [2.05], "N18–Al(s)": [2.04], "N33–Al(s)": [2.0]}, "own_bonds_Å": {"C2–C6": 1.52, "Al1–N7": 2.09, "C6–N7": 1.53, "N7–C8": 1.5, "C8–C10": 1.53, "C8–C14": 1.53, "Al1–N18": 1.97, "C6–N18": 1.56, "N18–C19": 1.5, "C19–C21": 1.52, "C19–C25": 1.53, "C29–N33": 1.47, "N33–C34": 1.47}, "bader_charge_e": -2.32, "bader_charges_e": {"Al1": 0.97, "C2": 0.01, "C6": -0.07, "N7": -1.42, "C8": 0.34, "C10": -0.0, "C14": 0.01, "N18": -1.47, "C19": 0.34, "C21": 0.01, "C25": 0.0, "C29": 0.29, "N33": -1.35, "C34": 0.31}, "work_function_eV": {"clean": 3.88, "with_it": 3.16}, "largest_move_of_a_slab_atom_Å": 0.4, "wavenumbers_cm-1": "91i 64 70 84 86 100 106 121 136 146 166 189 208 215 217 228 230 235 244 252 265 267 274 286 310 319 329 346 381 394 404 424 457 462 505 538 554 691 698 735 831 841 883 892 895 910 916 936 952 1016 1021 1040 1061 1067 1091 1101 1104 1113 1117 1123 1150 1159 1186 1293 1299 1310 1320 1338 1340 1355 1359 1361 1372 1396 1408 1411 1415 1419 1423 1424 1428 1434 1436 1440 1441 1446 1448 1451 2842 2853 2895 2896 2902 2907 2913 2916 2923 2927 2938 2946 2959 2972 2977 2979 2982 2987 2995 2997 3006 3009 3015", "structure_Å": "Al1 0.00 0.00 2.01; C2 3.26 -1.74 3.09; H3 4.24 -1.26 2.96; H4 3.42 -2.81 2.91; H5 2.97 -1.63 4.15; C6 2.29 -1.17 2.06; N7 2.06 0.33 2.13; C8 2.58 1.07 3.33; H9 2.58 0.37 4.18; C10 4.01 1.59 3.15; H11 4.39 2.01 4.10; H12 4.71 0.80 2.83; H13 4.03 2.40 2.40; C14 1.65 2.23 3.68; H15 2.05 2.80 4.54; H16 1.54 2.92 2.83; H17 0.64 1.87 3.95; N18 0.85 -1.77 2.13; C19 0.57 -2.66 3.30; H20 1.47 -3.26 3.49; C21 -0.56 -3.64 3.03; H22 -1.50 -3.13 2.77; H23 -0.74 -4.26 3.93; H24 -0.32 -4.33 2.20; C25 0.25 -1.83 4.55; H26 -0.70 -1.30 4.42; H27 0.14 -2.48 5.44; H28 1.04 -1.09 4.77; C29 -2.67 1.45 2.90; H30 -3.72 1.80 2.86; H31 -2.37 1.44 3.97; H32 -2.04 2.20 2.39; N33 -2.50 0.13 2.28; C34 -3.27 -0.84 3.07; H35 -4.34 -0.57 3.13; H36 -2.89 -0.90 4.11; H37 -3.21 -1.84 2.61; Al(s) -0.28 0.58 -0.33; Al(s) 0.30 -2.14 0.20; Al(s) 2.36 1.10 0.25; Al(s) 3.09 -1.64 0.17; Al(s) -2.87 0.06 0.32"}}, "notes": ["Whatever has over nine atoms other than H is in a wider cell than the rest. Each energy is taken against its own cell's clean slab."], "run_times": ["a search for a fragment's poses with the learned potential PET-MAD (181 atoms): 3,201 s on 16 vCPUs (Intel Xeon).", "a search for a step's saddles with the learned potential PET-MAD (181 atoms): 2,081 s on 16 vCPUs (AMD EPYC).", "rev-vdW-DF2 search for a saddle and its ends in our DFT code, with the learned potential PET-MAD choosing the steps (181 atoms): 1,632 s on 16 vCPUs (AMD EPYC).", "rev-vdW-DF2 relaxation of a slab in our DFT code (144 atoms): 128 s on 16 vCPUs (Intel Xeon).", "rev-vdW-DF2 single point on a slab in our DFT code, with a search for lower electronic states, 2 runs (144 atoms): 99 to 707 s each on 16 vCPUs (AMD EPYC, Intel Xeon).", "r²SCAN+rVV10 single point on a slab in our DFT code, with a search for lower electronic states, 2 runs (144 to 181 atoms): 380 to 691 s each on 16 vCPUs (Intel Xeon).", "optB88-vdW single point on a slab in our DFT code, with a search for lower electronic states, 2 runs (144 to 181 atoms): 102 to 133 s each on 16 vCPUs (AMD EPYC).", "RPBE single point on a slab in our DFT code, with a search for lower electronic states, 2 runs (144 to 181 atoms): 76 to 111 s each on 16 vCPUs (AMD EPYC).", "searches for saddles and their ends with a learned potential, and not DFT (181 atoms): 30 s on one shared H100.", "a run of our DFT code that needed more memory (181 atoms): 257 s on 16 vCPUs (AMD EPYC).", "rev-vdW-DF2 single point on a slab in our DFT code, with a search for lower electronic states (181 atoms): 301 s on 32 vCPUs (AMD EPYC).", "rev-vdW-DF2 force constants of an adsorbate by finite differences in our DFT code, 7 runs (181 atoms): 1,052 to 2,602 s each on 16 vCPUs (AMD EPYC, Intel Xeon)."]}